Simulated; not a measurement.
{"formula": "GdAg2Si2", "space_group": "I4/mmm", "property": "plasma frequency and Fermi velocity", "method": {"name": "r²SCAN", "program": "The DFT code and BoltzTraP2 26.3.1", "known_error": "In our tests on 28 metals, its plasma frequencies missed the measured ones by 13% in the median and were mostly too high, most of all in the magnets Fe and FeSn, at 1.7 and 2.6 times the measured."}, "notes": ["BoltzTraP2 interpolated the bands from 314 irreducible k-points. The sums over the Fermi surface are at 300 K, without spin–orbit coupling, averaged over magnetic domains. The plasma frequency is Drude's, unscreened. All electrons are taken to have one mean free path λ, which isn't calculated. Correlations that make electrons heavier are left out.", "These are the figures of the magnetic order that is given, and can change much with that order.", "The remaining notes are on the crystal's structure and ground state.", "r²SCAN can choose the wrong magnetic order in a metal."], "values": {"plasma_frequency_eV": 4.14, "rms_fermi_velocity_1e5_m_per_s": 7.81, "resistivity_times_mean_free_path_1e-16_ohm_m2": 23.0, "lowest_plasma_frequency_eV": 3.85, "highest_plasma_frequency_eV": 4.28, "resistivity_times_mean_free_path_along_best_axis_1e-16_ohm_m2": 22.7, "resistivity_times_mean_free_path_along_worst_axis_1e-16_ohm_m2": 23.8}, "structure": {"cell": {"a": 4.16, "c": 10.731}, "sites": [["Gd", "2a", 0, 0, 0], ["Ag", "4d", 0, 0.5, 0.25], ["Si", "4e", 0, 0, 0.3932]], "relaxed_in": "r²SCAN", "starting_structure": "a calculated one from the Materials Project"}, "ground_state": {"method": "r²SCAN", "program": "dft", "energy_above_hull_meV_per_atom": 0, "magnetic_order": "antiferromagnetic"}, "notes_on_the_results": {"notes": ["The plasma frequency is 4.28 eV in the ab plane and 3.85 along c, with a root mean square of 4.14. On their own k-mesh, these sums have 0.20 states per eV and atom at the Fermi level.", "The resistivity times λ is 22.7 × 10⁻¹⁶ Ω m² in the ab plane and 23.8 along c, with a harmonic mean of 23.0."]}, "run_times": {"this_property": ["r²SCAN single point with band energies, 3 runs (10 atoms, 576 k-points, spin-polarised): from 24 s (bands at 134 k-points) to 35 s (bands at 320 k-points) on 16 vCPUs (AMD EPYC), summing to 92 s.", "BoltzTraP2, band interpolation and Boltzmann transport, 2 runs (10 atoms, 10 bands): 9 s (134 irreducible k-points) and 10 s (314 irreducible k-points) on 4 vCPUs (AMD EPYC).", "Together these used 26 vCPU-minutes."]}}